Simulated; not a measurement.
{"formula": "LaV2Fe9", "space_group": "R-3m", "property": "plasma frequency and Fermi velocity", "method": {"name": "r²SCAN", "program": "The DFT code and BoltzTraP2 26.3.1", "known_error": "In our tests on 28 metals, its plasma frequencies missed the measured ones by 13% in the median and were mostly too high, most of all in the magnets Fe and FeSn, at 1.7 and 2.6 times the measured."}, "notes": ["BoltzTraP2 interpolated the bands from 2480 irreducible k-points. The sums over the Fermi surface are at 300 K, without spin–orbit coupling. The plasma frequency is Drude's, unscreened. All electrons are taken to have one mean free path λ, which isn't calculated. Correlations that make electrons heavier are left out.", "These are the figures of the magnetic order that is given, and can change much with that order.", "The remaining notes are on the crystal's structure and ground state.", "r²SCAN puts the magnetic metals Cr, Fe and Co too low in energy beside many of their compounds, so one that has been made can seem unstable, most of all where that element is among its competing phases.", "r²SCAN can give a metal moments that are too large, or that the real one lacks, and can choose the wrong order."], "values": {"plasma_frequency_eV": 2.73, "rms_fermi_velocity_1e5_m_per_s": 2.25, "resistivity_times_mean_free_path_1e-16_ohm_m2": 20.7, "lowest_plasma_frequency_eV": 2.7, "highest_plasma_frequency_eV": 2.8, "resistivity_times_mean_free_path_along_best_axis_1e-16_ohm_m2": 18.8, "resistivity_times_mean_free_path_along_worst_axis_1e-16_ohm_m2": 21.8, "spin_polarisation_of_current_percent": 59}, "structure": {"cell": {"a": 4.983, "c": 23.734}, "sites": [["La", "3a", 0, 0, 0], ["V", "6c", 0, 0, 0.1457], ["Fe", "3b", 0, 0, 0.5], ["Fe", "6c", 0, 0, 0.3331], ["Fe", "18h", 0.1662, 0.8338, 0.2456]], "relaxed_in": "r²SCAN", "starting_structure": "a guess, made by putting other elements into a known structure and scaling its cell"}, "ground_state": {"method": "r²SCAN", "program": "dft", "energy_above_hull_meV_per_atom": 163, "magnetic_order": "ferrimagnetic"}, "notes_on_the_results": {"notes": ["The plasma frequency is 2.70 eV in the ab plane and 2.80 along c, with a root mean square of 2.73.", "The resistivity times λ is 21.8 × 10⁻¹⁶ Ω m² in the ab plane and 18.8 along c, with a harmonic mean of 20.7.", "The mean plasma frequency is 2.44 eV for the majority spin and 1.24 eV for the minority spin, which add in squares. In these sums the two spins have 0.16 and 0.64 states per eV and atom, with root-mean-square velocities of 4.54 and 1.14 × 10⁵ m/s. With one relaxation time, the current's spin polarisation is 59%, in favour of the majority spin."]}, "run_times": {"this_property": ["r²SCAN single point with band energies, 18 runs (12 atoms, 500 k-points, spin-polarised): from 20 s (bands at 58 k-points) to 61 s (bands at 354 k-points) on 16 vCPUs, summing to 11 min.", "BoltzTraP2, band interpolation and Boltzmann transport, 5 runs (12 atoms): from 6 s (16 bands, 132 irreducible k-points) to 61 s (17 bands, 2,480 irreducible k-points) on 4 vCPUs (AMD EPYC), summing to 98 s.", "Together these used 3.1 vCPU-hours."]}}